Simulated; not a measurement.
{"formula": "LiPrHf2N4", "space_group": "Cmcm", "property": "orbital make-up of the electronic states", "method": {"name": "r²SCAN, with Löwdin's projections of the states", "program": "our DFT code", "known_error": "In our tests on 61 crystals, our DFT code and VASP agreed within 0.05 eV on a centre and 1 point on a share nine times in ten, but another choice of orbitals often changes a share by 10 to 60% of itself, and typically moves a centre by 0.1 eV, or by 0.3 for an early metal's d and 0.7 for a metal's p."}, "notes": ["Our DFT code projects the states on free atoms' orbitals, made orthogonal by Löwdin's method, and our own script averages over energy, so counts and shares are approximate.", "A shell's centre is the mean energy of the middle 80% of its filled states, over all its element's atoms, and its marks are the means around their 10% and 90% points. Its count includes its share of the bonds, so a formally empty shell has one too.", "What a shell has below the lowest energy that is counted, as in the 2s bands of N, O and F, is left out, so its count can be short.", "Energies are from the valence-band top, and states are counted down to −12 eV. A shell may have gaps between its marks, so its centre is a mean and needn't be a level. Weight in a distant band can pull a mark far out, and the centre too.", "The shares of the highest filled and the lowest empty state are means over any states that are degenerate with them. Those within 0.3 eV can differ, since a flatter band nearby can outweigh that state.", "The rest of the states lies in shells that aren't named, such as most elements' outer s, or in no orbital, as between the atoms. Most metals' empty p shells aren't projected on, so their neighbours' counts and shares take in part of that weight.", "The d shell of Pr is wide enough to take in part of the neighbours' states, so its weight in the filled states can be too high.", "These states are calculated without spin–orbit coupling, which would split Hf 5d.", "The remaining notes are on the crystal's structure and ground state.", "Pr is calculated as trivalent, with its 4f electrons held in the core, so their moment and levels are left out. Its PAW file is pslibrary's, regenerated with an added f projector that was set by agreement with VASP.", "The ground state's values with spin–orbit coupling are our DFT code's without it, plus the changes that VASP finds in r²SCAN, since our DFT code can't add it with our PAW files that hold 4f electrons in the core."], "caution": "The crystal's structure or ground state is in some doubt; see the notes after the results.", "structure": {"cell": {"a": 3.286, "b": 10.758, "c": 11.019}, "sites": [["Li", "4c", 0, 0.1618, 0.25], ["Pr", "4c", 0, 0.8943, 0.25], ["Hf", "8f", 0, 0.3658, 0.5578], ["N", "4a", 0, 0, 0], ["N", "4c", 0, 0.565, 0.25], ["N", "8f", 0, 0.2614, 0.1088]], "relaxed_in": "r²SCAN", "starting_structure": "a calculated one from the Alexandria database"}, "values": {"filled_shells": {"Pr 5d": {"electrons_per_atom": 1.5, "centre_eV": -2.6, "lower_mark_eV": -4.2, "upper_mark_eV": -1.2}, "Hf 5d": {"electrons_per_atom": 2.0, "centre_eV": -3.1, "lower_mark_eV": -4.5, "upper_mark_eV": -1.6}, "N 2p": {"electrons_per_atom": 4.2, "centre_eV": -2.44, "lower_mark_eV": -4.2, "upper_mark_eV": -0.8}}, "shares_within_0.3_eV_of_the_valence_band_top_percent": {"N 2p": 92, "Hf 5d": 3, "Pr 5d": 2, "the rest": 4}, "shares_within_0.3_eV_of_the_conduction_band_bottom_percent": {"Hf 5d": 44, "Pr 5d": 32, "N 2p": 22, "the rest": 2}, "shares_of_the_highest_filled_state_percent": {"N 2p": 95, "Pr 5d": 1, "the rest": 3}, "shares_of_the_lowest_empty_state_percent": {"Hf 5d": 45, "Pr 5d": 32, "N 2p": 22, "the rest": 2}}, "ground_state": {"method": "r²SCAN", "program": "our DFT code", "energy_above_hull_meV_per_atom": 0, "magnetic_order_without_4f_moments": "none"}, "notes_on_the_results": {"notes": ["The remaining notes are on the crystal's structure and ground state.", "In r²SCAN, a gap as narrow as this crystal's is often half the real one, or less."]}, "run_times": {"this_property": ["Our DFT code, r²SCAN single point with density of states (16 atoms, 243 k-points, 1,620-point k-mesh for the density of states): 72 s on 16 vCPUs (Intel Xeon)."]}}